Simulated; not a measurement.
{"formula": "Sr4Hf3SnO12", "space_group": "P-1", "property": "point defect", "of": {"defect": "N on O's site", "site": ["O", "2i", 0.2227, 0.2787, 0.4638]}, "method": {"name": "DD-RSH-CAM supercell at one k-point, with the atoms held where r²SCAN left them after a search in PBEsol, and corrected for its size", "program": "VASP 6.6.1, with our DFT code for the band gap and the permittivities, and pydefect 0.10.1 for the correction", "known_error": "Four deep acceptors' levels were 0.4 to 1.2 eV deeper than measured."}, "notes": ["VASP then ran DD-RSH-CAM on three of the defect's structures and on the perfect cell, with the atoms held. Those are the states that were stable in r²SCAN or might become so, and the hybrid hasn't tested any other charge. The valence-band top is the perfect cell's highest level, moved by r²SCAN's step from its k-point to the true top, and the gap of 7.3 eV is DD-RSH-CAM's by our DFT code. These values leave out spin–orbit coupling, which hardly changes the ground state's gap. DD-RSH-CAM's share of exact exchange falls from 100% at short range to 25% at long range, which is the inverse of the crystal's electronic permittivity, and is half way between at 0.3 Å. Where a band edge is made of d levels whose shell isn't full, DD-RSH-CAM's gap can be far too wide: by 1 to 3 eV in the monoxides from MnO to NiO (Liu et al., 2020, J. Phys.: Condens. Matter 32, 015502). In our tests it is 0.7 eV too wide in TiO₂, whose shell is empty, and in LiCoO₂, whose cobalt has no moment, it is 6.5 eV where HSE06 gives 4.2.", "Each charge's spin was chosen at a k-point that splits degenerate levels, and in PBEsol unless another came close there, so a higher one may be the true one. Only the nearest neighbours are listed, so longer bonds may be left out.", "The remaining notes are on the crystal's structure and ground state.", "The gap in r²SCAN is typically 20 to 30% too narrow, by our tests."], "values": {"host_band_gap_eV": 7.27, "stable_charges": [1, 0, -1], "transition_levels": [{"charges": "+1/0", "above_valence_band_eV": 2.53, "below_conduction_band_eV": 4.74}, {"charges": "0/-1", "above_valence_band_eV": 3.28, "below_conduction_band_eV": 3.99}]}, "structure": {"cell": {"a": 5.757, "b": 5.779, "c": 8.146, "alpha": 90.03, "beta": 90.02, "gamma": 90.03}, "sites": [["Sr", "2i", 0.0061, 0.5249, 0.2511], ["Sr", "2i", 0.4955, 0.0256, 0.2514], ["Hf", "1a", 0, 0, 0], ["Hf", "1b", 0, 0, 0.5], ["Hf", "1e", 0.5, 0.5, 0], ["Sn", "1h", 0.5, 0.5, 0.5], ["O", "2i", 0.0668, 0.0145, 0.7498], ["O", "2i", 0.215, 0.285, 0.035], ["O", "2i", 0.2227, 0.2787, 0.4638], ["O", "2i", 0.2792, 0.7775, 0.4647], ["O", "2i", 0.2851, 0.7848, 0.0346], ["O", "2i", 0.4323, 0.5134, 0.749]], "relaxed_in": "r²SCAN", "starting_structure": "a guess, made by putting other elements into another crystal's structure, and relaxing or resizing it with learned potentials"}, "ground_state": {"method": "r²SCAN", "program": "our DFT code", "energy_above_hull_meV_per_atom": 0, "magnetic_order": "none"}, "notes_on_the_results": {"notes": ["Charges from +1 to −1 were calculated, in a supercell of 80 atoms whose images lie 11.5 Å apart. There, at one mean-value k-point, away from Γ, VASP relaxed 13 defect structures with PBEsol, and then, with r²SCAN, the best at each charge that the defect held. A relaxation stops, often at its first step in the second functional, once it is predicted to gain under 4 meV more in the first or 8 meV in the second, and that gain is counted. One that runs out of steps may have up to 50 meV left. The size correction (after Kumagai and Oba) uses a static permittivity of 23 to 28 by axis. Of three sites it is on the one that is lowest at a charge of −1, by 0.02 and 0.30 eV in PBEsol. Its other charges were started only there, and on another site its levels may differ. Of the six sites that O has, only three were calculated.", "As the Fermi level rises through the gap, the defect's charge goes from +1 to 0, then −1. (+1/0) lies 2.53 eV above the valence-band top and 4.74 eV below the conduction-band bottom. (0/−1) lies 3.28 eV above the valence-band top and 3.99 eV below the conduction-band bottom.", "Counting from the valence-band top, the study from r²SCAN's energies, in HSE06's gap of 5.9 eV, has (+1/0) at 1.48 eV; (0/−1) at 2.25 eV. That puts (+1/0) 4.45 eV and (0/−1) 3.68 eV below HSE06's conduction-band bottom.", "At a charge of −1, it has 1 Hf at 2.00 Å, 1 Sn at 2.03 Å and 3 Sr at 2.60 to 2.82 Å, where O had 1 Sn at 2.07 Å, 1 Hf at 2.08 Å and 3 Sr at 2.57 to 2.90 Å. At a charge of 0, with one unpaired electron and 78% of the atoms' spin on one N, it has 1 Sn at 2.09 Å, 1 Hf at 2.15 Å and 3 Sr at 2.68 to 2.87 Å, where O had 1 Sn at 2.07 Å, 1 Hf at 2.08 Å and 3 Sr at 2.57 to 2.90 Å. At a charge of +1, with two unpaired electrons and 77% of the atoms' spin on one N, it has 1 Sn at 2.15 Å, 1 Hf at 2.24 Å and 3 Sr at 2.82 to 2.96 Å, where O had 1 Sn at 2.07 Å, 1 Hf at 2.08 Å and 3 Sr at 2.57 to 2.90 Å."]}, "run_times": {"this_property": ["Our DFT code, r²SCAN DFPT permittivity and Born charges with their ground state (20 atoms, 36 k-points, further k-points of its own for the field's response): 21 s on 16 vCPUs (AMD EPYC).", "Our DFT code, RPA@r²SCAN dielectric matrix at one q-point with its ground state (20 atoms, 2 k-points, 1,131 empty bands, 150 eV screening cutoff): 25 s on 16 vCPUs (AMD EPYC).", "Our DFT code, DD-RSH-CAM single point (20 atoms, 24 k-points): 3.4 min on 16 vCPUs (Intel Xeon).", "Our DFT code, DD-RSH-CAM's screened stand-in single point with band energies (20 atoms, 24 k-points, bands at 2 k-points): 3.5 min on 16 vCPUs (Intel Xeon).", "Our DFT code, r²SCAN single point (20 atoms, 36 k-points): 15 s on 4 vCPUs (Intel Xeon).", "Our DFT code, HSE06 single point with band energies (20 atoms, 24 k-points, bands at 2 k-points): 1.9 min on 16 vCPUs (AMD EPYC).", "Our DFT code, r²SCAN single point with band energies (20 atoms, 64 k-points, bands at 4 k-points): 11 s on 16 vCPUs (AMD EPYC).", "Our DFT code, r²SCAN DFPT Γ-point phonons, permittivity and Born charges with their ground state (20 atoms, 36 k-points, further k-points of its own for the field's response): 65 s on 16 vCPUs (AMD EPYC).", "pydefect, finite-size charge corrections, 14 runs: 1 to 3 s each on 4 vCPUs (AMD EPYC), summing to 32 s.", "Its runs, timed or not, include those on the perfect crystal, and the semilocal search for the defect's structures."]}}